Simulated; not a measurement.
{"formula": "CuCrAsO6", "space_group": "P4_2nm", "property": "orbital make-up of the electronic states", "method": {"name": "r²SCAN+U (U = 3 eV on Cu and 1 eV on Cr), with Löwdin's projections of the states", "program": "our DFT code", "known_error": "In our tests on eleven compounds of Cr to Ni, VASP's U, which acts on other orbitals than our DFT code's, gave the d states 1 to 9 points more of the valence edge, in one made the lowest empty state another band's, and moved the d states' centre up by up to 0.4 eV and the anion's p down by up to 0.6 in the five where those were compared, while another choice of orbitals often changes a share by 10 to 60% of itself."}, "notes": ["Our DFT code projects the states on free atoms' orbitals, made orthogonal by Löwdin's method, and our own script averages over energy, so counts and shares are approximate.", "A shell's centre is the mean energy of the middle 80% of its filled states, over all its element's atoms, and its marks are the means around their 10% and 90% points. Its count includes its share of the bonds, so a formally empty shell has one too.", "What a shell has below the lowest energy that is counted, as in the 2s bands of N, O and F, is left out, so its count can be short.", "Energies are from the valence-band top, and states are counted down to −12 eV, or −17 for As 4s. A shell may have gaps between its marks, so its centre is a mean and needn't be a level. Weight in a distant band can pull a mark far out, and the centre too.", "The U lowers the filled states of the shell that it acts on and raises the empty ones, so these figures depend on its size.", "The shares of the highest filled and the lowest empty state are means over any states that are degenerate with them. Those within 0.3 eV can differ, since a flatter band nearby can outweigh that state.", "The rest of the states lies in shells that aren't named, such as most elements' outer s, or in no orbital, as between the atoms. Most metals' empty p shells aren't projected on, so their neighbours' counts and shares take in part of that weight.", "The remaining notes are on the crystal's structure and ground state.", "In our tests on ten oxides and oxychlorides of divalent Cu, the gap in r²SCAN with a U missed measured ones by 0.4 eV on average, and was from 1.0 too narrow to 0.4 too wide.", "r²SCAN+U can choose the wrong magnetic order, or give one to a crystal that really has none."], "caution": "The crystal's structure or ground state is in some doubt; see the notes after the results.", "values": {"filled_shells": {"Cu 3d": {"electrons_per_atom": 8.9, "centre_eV": -5.31, "lower_mark_eV": -7.3, "upper_mark_eV": -2.8}, "Cr 3d": {"electrons_per_atom": 3.9, "centre_eV": -3.4, "lower_mark_eV": -6.5, "upper_mark_eV": -0.8}, "As 4s": {"electrons_per_atom": 0.6, "centre_eV": -10.3, "lower_mark_eV": -10.7, "upper_mark_eV": -7.0}, "As 4p": {"electrons_per_atom": 1.1, "centre_eV": -6.41, "lower_mark_eV": -7.7, "upper_mark_eV": -3.7}, "O 2p": {"electrons_per_atom": 4.9, "centre_eV": -3.58, "lower_mark_eV": -7.2, "upper_mark_eV": -1.1}}, "shares_within_0.3_eV_of_the_valence_band_top_percent": {"O 2p": 64, "Cr 3d": 30, "Cu 3d": 3, "the rest": 3}, "shares_within_0.3_eV_of_the_conduction_band_bottom_percent": {"O 2p": 36, "Cr 3d": 31, "Cu 3d": 25, "As 4p": 1, "As 4s": 1, "the rest": 6}, "shares_of_the_highest_filled_state_percent": {"O 2p": 65, "Cr 3d": 31, "Cu 3d": 1, "the rest": 2}, "shares_of_the_lowest_empty_state_percent": {"Cu 3d": 51, "O 2p": 26, "Cr 3d": 10, "As 4s": 2, "As 4p": 1, "the rest": 11}}, "structure": {"cell": {"a": 4.401, "c": 8.712}, "sites": [["Cu", "2a", 0, 0, 0], ["Cr", "2a", 0, 0, 0.3314], ["As", "2a", 0, 0, 0.6648], ["O", "4c", 0.1877, 0.1877, 0.5038], ["O", "4c", 0.1971, 0.1971, 0.8228], ["O", "4c", 0.2068, 0.2068, 0.1708]], "relaxed_in": "r²SCAN+U (U = 3 eV on Cu and 1 eV on Cr)", "starting_structure": "a calculated one from the Alexandria database"}, "ground_state": {"method": "r²SCAN+U", "program": "our DFT code", "energy_above_hull_meV_per_atom": 96, "magnetic_order": "ferrimagnetic"}, "notes_on_the_results": {"notes": ["The remaining notes are on the crystal's structure and ground state.", "The electrons with a U may settle in several states, and this is the lowest that a search found in this cell."]}, "run_times": {"this_property": ["Our DFT code, r²SCAN+U single point with density of states (18 atoms, 196 k-points, 1,183-point k-mesh for the density of states, spin-polarised): 56 s on 16 vCPUs (AMD EPYC)."]}}